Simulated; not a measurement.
{"formula": "Sc2Ni2Si", "space_group": "C2/c", "property": "orbital make-up of the electronic states", "method": {"name": "r²SCAN, with Löwdin's projections of the states", "program": "our DFT code", "known_error": "In our tests on 61 crystals, our DFT code and VASP agreed within 0.05 eV on a centre and 1 point on a share nine times in ten, but another choice of orbitals often changes a share by 10 to 60% of itself, and typically moves a centre by 0.1 eV, or by 0.3 for an early metal's d and 0.7 for a metal's p."}, "notes": ["Our DFT code projects the states on free atoms' orbitals, made orthogonal by Löwdin's method, and our own script averages over energy, so counts and shares are approximate.", "A shell's centre is the mean energy of the middle 80% of its filled states, over all its element's atoms, and its marks are the means around their 10% and 90% points. Its count includes its share of the bonds, so a formally empty shell has one too.", "Energies are from the Fermi level, and states are counted down to −12 eV, or −17 for Sc 3d and Si 3p. A shell may have gaps between its marks, so its centre is a mean and needn't be a level. Weight in a distant band can pull a mark far out, and the centre too.", "Densities of states are of both spins, and are converged to about 5%, except beside narrow peaks and in dips. Those at the Fermi level are averaged over about 0.1 eV, so beside a steep edge they take in its tail.", "The rest of the states lies in shells that aren't named, such as most elements' outer s, or in no orbital, as between the atoms. Most metals' empty p shells aren't projected on, so their neighbours' counts and shares take in part of that weight.", "The d shell of Sc is wide enough to take in part of the neighbours' states, so its weight in the filled states and at the Fermi level can be too high."], "values": {"filled_shells": {"Sc 3d": {"electrons_per_atom": 1.9, "centre_eV": -2.18, "lower_mark_eV": -5.1, "upper_mark_eV": -0.3}, "Ni 3d": {"electrons_per_atom": 8.9, "centre_eV": -2.37, "lower_mark_eV": -3.6, "upper_mark_eV": -1.3}, "Si 3p": {"electrons_per_atom": 3.4, "centre_eV": -3.56, "lower_mark_eV": -5.6, "upper_mark_eV": -0.8}}, "states_at_the_fermi_level_per_eV_per_atom": 0.6, "mean_states_per_eV_per_atom_in_ranges_from_the_fermi_level": {"−1.5 to 0 eV": 0.67, "−0.3 to 0 eV": 0.58, "0 to 0.3 eV": 0.59, "0 to 1.5 eV": 0.84}, "shares_at_the_fermi_level_percent": {"Sc 3d": 47, "Ni 3d": 24, "Si 3p": 12, "the rest": 17}, "states_at_the_fermi_level_per_eV_per_atom_of_its_element": {"Sc 3d": 0.7, "Ni 3d": 0.36, "Si 3p": 0.35}}, "structure": {"cell": {"a": 8.637, "b": 5.055, "c": 7.177, "beta": 103.82}, "sites": [["Sc", "8f", 0.1507, 0.1401, 0.1503], ["Ni", "8f", 0.1302, 0.3675, 0.4991], ["Si", "4e", 0, 0.6482, 0.25]], "relaxed_in": "r²SCAN", "starting_structure": "a calculated one from the Alexandria database"}, "ground_state": {"method": "r²SCAN", "program": "our DFT code", "energy_above_hull_meV_per_atom": 20, "magnetic_order": "none"}, "notes_on_the_results": {"notes": ["Within 1.5 eV of the Fermi level the density of states, per eV and atom and averaged over about 0.1 eV, is highest (1.48) at the lower end of that range. Within 1.5 eV of the Fermi level it is lowest (0.34) at −0.95 eV."]}, "run_times": {"this_property": ["Our DFT code, r²SCAN single point with density of states (10 atoms, 320 k-points, 2,250-point k-mesh for the density of states): 61 s on 16 vCPUs (Intel Xeon)."]}}